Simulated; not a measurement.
{"formula": "Cs3Ag2CaCl9", "space_group": "P-3m1", "property": "band gap", "method": {"name": "HSE06, without phonons or spin–orbit coupling", "program": "dft", "known_error": "In our tests HSE06 closed several narrow gaps, of up to 0.3 eV, and an optical one of 0.75 eV. A zero can also be false where the real crystal has a lower symmetry."}, "notes": ["The calculation keeps the crystal's symmetry, so it could miss a gap that needs orbitals or charges to order, or atoms to pair."], "caution": "The crystal's structure or ground state is in some doubt; see the notes after the results.", "structure": {"cell": {"a": 7.335, "c": 9.027}, "sites": [["Cs", "1a", 0, 0, 0], ["Cs", "2d", "1/3", "2/3", 0.3348], ["Ag", "2d", "1/3", "2/3", 0.8441], ["Ca", "1b", 0, 0, 0.5], ["Cl", "3e", 0.5, 0, 0], ["Cl", "6i", 0.1701, 0.8299, 0.6748]], "relaxed_in": "r²SCAN+rVV10", "starting_structure": "a calculated one from the Alexandria database"}, "values": {"band_gap_eV": 0.0}, "ground_state": {"method": "r²SCAN+rVV10", "program": "dft", "energy_above_hull_meV_per_atom": 40, "band_gap_eV": 0.0, "magnetic_order": "none"}, "notes_on_the_results": {"notes": ["The remaining notes are on the crystal's structure and ground state.", "The ground state's Fermi level lies about 0.2 eV below a gap of about 4.1 eV, with 2 holes between them for every 15 atoms.", "By the formula's charges, there are holes on its Ag or its anions, which r²SCAN+rVV10 may spread too far. So the real crystal may have moments or a gap, as most other salts with such holes do in our calculations."]}, "run_times": {"this_property": ["HSE06 single point with band energies (15 atoms, 36 k-points, bands at 5 k-points): 69 s on 16 vCPUs (Intel Xeon).", "HSE06 single point (15 atoms, 36 k-points): 34 s on 16 vCPUs (Intel Xeon).", "Together these used 27 vCPU-minutes."]}}